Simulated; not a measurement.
{"formula": "Sr3W2O9", "space_group": "R-3c", "property": "elastic stiffness", "method": {"name": "r²SCAN, from the stresses under strains of about 1% with the atoms relaxed, at 0 K", "program": "dft", "known_error": "In our tests of r²SCAN on semiconductors and insulators without moments, the bulk modulus was typically 6% from the measured one (167 crystals), and the shear modulus 4%, mostly too high (57)."}, "notes": ["The constants are the independent ones, in Voigt's notation, with x along a and y in the plane of a and b.", "The values leave out spin–orbit coupling.", "The remaining notes are on the crystal's structure and ground state.", "In a wide-gap oxide of Ti, V, Nb, Ta, Mo or W, the gap in r²SCAN is typically 0 to 15% below the measured edge of absorption, by our tests."], "values": {"bulk_modulus_GPa": null, "shear_modulus_GPa": null, "young_modulus_GPa": null, "poisson_ratio": null, "elastically_stable": false, "elastic_constants_GPa": {"C11": 172, "C12": 64.8, "C13": 31.9, "C33": 153, "C44": -21.4, "C14": -6.0}, "density_g_per_cm3": 6.89}, "structure": {"cell": {"a": 9.769, "c": 13.559}, "sites": [["Sr", "18e", 0.3253, 0, 0.25], ["W", "12c", 0, 0, 0.1424], ["O", "18e", 0.8493, 0, 0.25], ["O", "36f", 0.005, 0.1706, 0.4132]], "relaxed_in": "r²SCAN", "starting_structure": "a calculated one from the Materials Project"}, "ground_state": {"method": "r²SCAN", "program": "dft", "energy_above_hull_meV_per_atom": 70, "magnetic_order": "none"}, "notes_on_the_results": {"notes": ["The crystal is mechanically unstable, and has no moduli: the strain ε₄ lowers its energy."]}, "run_times": {"this_property": ["r²SCAN relaxation in a fixed cell for the elastic constants, 5 runs (28 atoms, 54 k-points): from 8 s (1 step) to 31 s (7 steps) on 16 vCPUs (AMD EPYC), summing to 2.0 min."]}}